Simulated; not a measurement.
{"formula": "Cs3GaU3S8", "space_group": "R-3m", "property": "relaxed structure and formation energy", "method": {"name": "r²SCAN+rVV10", "program": "dft", "known_error": "On compounds of Pa to Cm in our tests, with or without rVV10, it missed over 50 measured formation enthalpies by 0.07 to 0.08 eV per atom and 147 volumes by 2.2% on average. Its competing phases and elements may have used any of our builds. Put on one zero, their energies agreed within 0.13 meV per atom in nine of ten, but about one magnetic run in fifty ended in another state."}, "notes": ["A learned potential took the relaxation's first steps, and DFT finished it. No distortion of lower symmetry was looked for, except any that an order of spins or orbitals brings, so the crystal may be unstable against one.", "The values with spin–orbit coupling rest on a further run, with no atom moved and the spins started along c. All the others leave it out. With Pa to Cm we haven't tested the coupling's effect on the formation energy against measurement, and it can differ much between functionals and between programs.", "The hull is built from a list of measured and predicted phases of these elements, in the same method. Most of those were relaxed by a learned potential and then loosely by DFT, which in a few left the potential's cell as it was.", "In our tests the cohesive energies of Th to Cm missed by up to 1 eV per atom.", "A label such as S1 counts that element's sites, in the structure's order.", "The formation energy is relative to bcc Cs, α-Ga, α-U and orthorhombic S₈.", "Our list of phases has no other structure of this formula, so none was compared.", "A partly filled 5f shell has several states in r²SCAN, and a calculation can end in one that is up to 0.1 eV per atom above the lowest, with another gap and another ranking of the magnetic orders.", "The moments on uranium are the spins alone, without the orbital moment, which opposes the spin and is usually as large or larger. The real moments on uranium, and their order, may be quite different, or they may vanish.", "Uranium has no stable isotope, so this crystal is radioactive.", "r²SCAN+rVV10 can choose the wrong magnetic order, or give one to a crystal that really has none."], "caution": "Some of these results are doubtful; see the notes after them.", "structure": {"cell": {"a": 8.231, "c": 23.752}, "sites": [["Cs", "9d", 0.5, 0, 0.5], ["Ga", "3a", 0, 0, 0], ["U", "9e", 0.5, 0, 0], ["S", "6c", 0, 0, 0.2721], ["S", "18h", 0.1566, 0.8434, 0.6079]], "relaxed_in": "r²SCAN+rVV10", "before_relaxation": {"source": "a calculated one from the Alexandria database", "space_group": "R-3m", "cell": {"a": 8.257, "c": 24.026}, "sites": [["Cs", "9d", 0.5, 0, 0.5], ["Ga", "3a", 0, 0, 0], ["U", "9e", 0.5, 0, 0], ["S", "6c", 0, 0, 0.2729], ["S", "18h", 0.1557, 0.8443, 0.6089]]}}, "values": {"formation_energy_eV_per_atom": -1.565, "energy_above_hull_meV_per_atom": 99, "cohesive_energy_eV_per_atom": 4.77, "band_gap_eV": 0.45, "gap_is_direct": false, "least_direct_gap_eV": 0.61, "density_g_per_cm3": 5.14, "volume_Å3_per_atom": 30.97, "magnetic_order": "ferromagnetic", "kind_of_order_is_decided_in_this_method": false, "net_moment_μB_per_formula_unit": 6.0, "formation_energy_with_spin_orbit_eV_per_atom": -1.567, "band_gap_with_spin_orbit_eV": 0.46, "dimensions_of_bonding": 3, "is_polar": false, "nearest_neighbours_Å": {"U–S": 2.7, "Ga–S": 2.88, "Cs–S": 3.45}, "neighbours": {"Cs": "6 S (2 at 3.45 and 4 at 3.55 Å)", "Ga": "6 S at 2.88 Å [GaS₆ octahedron, angles 81 to 99°]", "U": "6 S (4 at 2.70 and 2 at 2.79 Å) [US₆ octahedron, angles 83 to 97°]", "S1": "3 U at 2.79 Å and 3 Cs at 3.45 Å", "S2": "2 U at 2.70 Å, 1 Ga at 2.88 Å and 2 Cs at 3.55 Å"}, "lowest_mixture_of_other_formulas": [{"formula": "Cs2U3S6", "space_group": "C2/m", "share_of_atoms": 0.733, "formation_energy_eV_per_atom": -1.802, "structure_is_from": "Alexandria"}, {"formula": "CsGaS2", "space_group": "C2/c", "share_of_atoms": 0.267, "formation_energy_eV_per_atom": -1.284, "structure_is_from": "OQMD"}], "energy_above_that_mixture_meV_per_atom": 99}, "notes_on_the_results": {"notes": ["Through its 6 S, Ga shares edges with 6 U. Through its 6 S, U shares edges with 2 Ga and 4 U. That count leaves out Cs.", "The magnetic order is undecided, since the lowest states are too close to rank with confidence.", "The band gap runs from the top of the valence bands at a point near k = (0.35, 0.35, 0) in the minority spin to the bottom of the conduction bands at a point near k = (0.29, 0.43, 0.5) in the other. At their nearest, the two edges' k-points lie 0.15 Å⁻¹ apart. The least direct gap within one spin lies at a point near k = (0.25, 0.37, 1). r²SCAN puts the filled 5f levels of uranium too high and the empty ones too low, so the real gap may be much wider than r²SCAN's. Here k is in the reciprocal axes of the conventional cell.", "Spin–orbit coupling changes the gap by at most a third, and on average narrows the direct gaps by under a third of the least one, so the bands are taken not to be inverted by it."]}, "run_times": {"relaxation_and_ground_state": ["The learned potential PET-OMat, first guess at the structure, which DFT may not use (15 atoms): 12 s on 4 vCPUs (AMD EPYC).", "r²SCAN+rVV10 single point, 4 runs (15 atoms): from 12 s (3×3×3 k-mesh, light settings) to 36 s (25 k-points, spin-polarised) on 4 vCPUs (Intel Xeon), summing to 97 s.", "r²SCAN+rVV10 single point, 7 runs (spin-polarised): from 12 s (15 atoms, 4×4×4 k-mesh, light settings) to 1.8 min (60 atoms, 16 k-points, light settings) on 16 vCPUs (Intel Xeon), summing to 3.8 min.", "r²SCAN+rVV10 relaxation, 4 runs (spin-polarised): from 76 s (15 atoms, 98 k-points, 2 steps) to 5.0 min (15 atoms, 50 k-points, 6 steps) on 16 vCPUs (Intel Xeon), summing to 12 min.", "r²SCAN+rVV10 single point with band energies, 4 runs (15 atoms, spin-polarised): from 19 s (3×3×3 k-mesh, bands at 16 k-points) to 40 s (98 k-points, bands at 16 k-points) on 16 vCPUs (Intel Xeon), summing to 2.0 min.", "r²SCAN+rVV10+SOC single point with band energies, 2 runs (15 atoms, 3×3×3 k-mesh): 46 s (with a search for the band edges over many further k-points) and 61 s (bands at 16 k-points) on 16 vCPUs (Intel Xeon).", "Together these used 5.5 vCPU-hours."]}}